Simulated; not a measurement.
{"formula": "Ba4ZrSe6", "space_group": "R-3c", "property": "electronic permittivity and Born charges", "method": {"name": "HSE06 perturbation theory, with the ions held, on the structure from r²SCAN+rVV10", "program": "dft", "known_error": "In our tests of HSE06 on 19 crystals without moments, the electronic permittivity was typically 2% from the measured one, and at worst 35% too low."}, "notes": ["The indices and the reflectance, at normal incidence, hold well below the gap and above the vibrations, and the polarisability is by Clausius and Mossotti's relation. A single permittivity is a mean over directions, and the single index and the reflectance follow from the mean electronic permittivity. The principal indices are listed lowest first, and the birefringence is their spread.", "Tensors have x along a and y in the plane of a and b, and a Born tensor is that of the atom at its site's listed position, with a row for each direction of the field. An element's sites are numbered in the structure's order.", "The structure's stability wasn't tested in HSE06.", "The remaining notes are on the crystal's structure and ground state.", "The gap in r²SCAN+rVV10 is typically 20 to 30% too narrow, by our tests."], "values": {"electronic_permittivity": 5.96, "refractive_index": 2.44, "principal_refractive_indices": [2.439, 2.439, 2.445], "birefringence": 0.006, "reflectance_below_the_gap": 0.175, "electronic_polarisability_Å3_per_formula_unit": 51.7, "electronic_permittivity_tensor": [[5.95, 0, 0], [0, 5.95, 0], [0, 0, 5.98]], "born_charges_e": [{"site": "Ba1", "mean": 2.5, "tensor": [[1.65, 0, 0], [0, 1.65, 0], [0, 0, 4.2]]}, {"site": "Ba2", "mean": 2.73, "tensor": [[2.59, 0, 0], [0, 3.21, 0.64], [0, 0.52, 2.4]]}, {"site": "Zr", "mean": 5.44, "tensor": [[5.42, 0.33, 0], [-0.33, 5.42, 0], [0, 0, 5.48]]}, {"site": "Se", "mean": -2.69, "tensor": [[-2.29, 0.53, -0.41], [0.3, -2.97, 0.68], [-0.32, 0.62, -2.81]]}]}, "structure": {"cell": {"a": 12.453, "c": 15.517}, "sites": [["Ba", "6a", 0, 0, 0.25], ["Ba", "18e", 0.3748, 0, 0.25], ["Zr", "6b", 0, 0, 0], ["Se", "36f", 0.0282, 0.1907, 0.3985]], "relaxed_in": "r²SCAN+rVV10", "starting_structure": "a guess, made by putting other elements into another crystal's structure, and relaxing or resizing it with learned potentials"}, "ground_state": {"method": "r²SCAN+rVV10", "program": "dft", "energy_above_hull_meV_per_atom": 0, "magnetic_order": "none"}, "run_times": {"this_property": ["HSE06 single point (22 atoms, 2×2×2 k-mesh): 20 s on 16 vCPUs (AMD EPYC).", "HSE06 DFPT permittivity and Born charges with their ground state (22 atoms, 2×2×2 k-mesh, further k-points of its own for the field's response): 2.4 min on 32 vCPUs (AMD EPYC).", "Together these used 82 vCPU-minutes."]}}